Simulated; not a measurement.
{"formula": "CaSn(OH)2Br2", "space_group": "P3m1", "property": "Mössbauer parameters", "of": {"nucleus": "119Sn"}, "method": {"name": "r²SCAN", "program": "dft", "known_error": "In our tests its isomer shifts missed 27 measured ones by 0.12 mm/s on average, and its splittings were typically a quarter off, and too large for tin(II)."}, "notes": ["The parameters are for atoms at rest. Velocities are for the γ ray of 23.87 keV. The splitting has the sign of eQVzz, for the excited level's tabulated quadrupole moment Q of −132 mb (Stone, IAEA, INDC(NDS)-0833, 2021).", "The isomer shift is against CaSnO₃ or SnO₂, from the density at the nucleus by a straight line that is fitted to the measured shifts of 27 sites. How well it ranks similar crystals hasn't been tested.", "Spin–orbit coupling is left out, which can move the gradients at and beside Sn. In our tests it moved some heavy elements' by next to nothing, and Bi's in Bi₂Se₃ by over half.", "The remaining notes are on the crystal's structure and ground state.", "The gap in r²SCAN is typically 20 to 30% too narrow, by our tests."], "values": {"sites": {"Sn": {"isomer_shift_mm_per_s": 4.31, "quadrupole_splitting_mm_per_s": -0.36, "Vzz_1e21_V_per_m2": 4.33, "asymmetry": 0, "Vzz_axis": "along c"}}}, "structure": {"cell": {"a": 4.006, "c": 10.525}, "sites": [["Ca", "1a", 0, 0, 0], ["Sn", "1b", "1/3", "2/3", 0.4999], ["O", "1c", "2/3", "1/3", 0.0544], ["O", "1c", "2/3", "1/3", 0.5682], ["H", "1c", "2/3", "1/3", 0.1464], ["H", "1c", "2/3", "1/3", 0.6605], ["Br", "1a", 0, 0, 0.2985], ["Br", "1b", "1/3", "2/3", 0.8128]], "relaxed_in": "r²SCAN", "starting_structure": "a calculated one from the Open Quantum Materials Database"}, "ground_state": {"method": "r²SCAN", "program": "dft", "energy_above_hull_meV_per_atom": 68, "magnetic_order": "none"}, "notes_on_the_results": {"notes": ["By Löwdin's projections, Sn's valence shell holds 1.92 s and 1.25 p electrons, of which the p orbital along the axis of Vzz holds 0.42 electrons, and the two across it 0.42 each on average. These counts move charge from anions to cations, so they compare only between sites with like neighbours, and to about 0.03 electron. In our tests an imbalance of under 0.2 electron followed the gradient poorly. In a few test crystals an s electron was worth about +3.6 mm/s of shift, and a p electron −0.4."]}, "run_times": {"this_property": ["r²SCAN single point with electric field gradients (8 atoms, 243 k-points): 12 s on 4 vCPUs (Intel Xeon).", "r²SCAN single point (8 atoms, 243 k-points): 12 s on 4 vCPUs (Intel Xeon).", "Together these used 96 vCPU-seconds."]}}